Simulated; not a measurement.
{"material": "amorphous Hf₀.₆Sc₀.₄O₁.₃₁N₀.₃₃ on 4H-SiC", "family": "amorphous insulators on GaN and silicon carbide", "design": {"channel": "4H-SiC", "host": "Hf", "guest": "Sc", "share": 0.4, "nitrogen": 0.2}, "what": "one periodic stack of partly crystallised Hf₀.₆Sc₀.₄O₁.₃₁N₀.₃₃ and 4H-SiC(0001), with two interfaces", "formula": "Hf23Sc15C120H24N15O58Si120", "method": "Quenched from the melt with the learned potential PET-MAD, and partly relaxed in r²SCAN with the channel's inner planes held. The barriers use this stack's line-up, HSE06 edges for the channel, and dielectric-dependent PBE0 edges for the vibrating glass. The channel is two mirrored halves, whose backs are capped with hydrogen and face each other across a gap.", "check_against_measurements": {"summary": "Barriers for holes were compared with 18 photoemission values from three groups, mostly of simple oxides on GaN. A change of insulator within one group's values was 0.63 eV off, against 1.03 eV for predicting no change, but among the metal oxides alone it was hardly better than predicting no change. Barriers for electrons failed the same check (1.6 eV off, no better than no change), and oxynitrides, the interface's own dipole and the other properties are unchecked.", "properties": {"barrier for holes": {"bar": "missed, with an error in a change of 0.63 eV, where 0.5 was allowed and predicting no change gives 1.03", "least_change_taken_as_resolved": "0.65 eV"}}, "failed": {"barrier for electrons": "an error in a change of 1.63 eV, against a bar of 0.50 and 1.60 for predicting no change"}}, "known_limit": "Against 12 measured cases on GaN and SiC, ten of this method's conduction edges were within about 0.8 eV, as often high as low. MgO's was about 3 eV too low, and that of an oxide of Al and Ti 1.5 eV too high. So a change in the barrier for electrons between insulators was no better than predicting none.", "caveats": ["By our own rule, a cell is partly crystallised if its cations' strongest Bragg peak is over half a perfect crystal's. Glassy ones have 0.15 to 0.4 of it, and some lie between.", "The hybrid's gaps of these glasses can miss those of real films by about 2 eV either way. Silica's is 9.9 eV against a measured 8.9 (Afanas'ev and Stesmans, 2000), and MgO's barriers on GaN are 2.3 eV for holes and 0.1 for electrons, against a measured 1.2 and 2.8 (Supardan and colleagues, 2019)."], "against_photoemission": "This very pair wasn't compared. In the check's HfO₂ on 4H-SiC, the insulator's conduction edge over the channel's valence edge is 0.23 eV above one group's measured value, and the barrier for holes is 0.57 eV above one group's measured value. Nitrogen moves the valence edge, and this design may miss by another amount.", "quench_ps": 13.8, "partly_crystallised": true, "strongest_bragg_peak_of_the_cations": 0.566, "barriers_ev": {"electrons": -0.131, "holes": 1.577}, "r2scan_gap_at_one_k_point_ev": 2.587, "largest_force_left_ev_angstrom": 0.112, "structure_from_learned_potential": {"lattice_angstrom": [[9.228, 5.328, 0.0], [-9.228, 5.328, 0.0], [0.0, 0.0, 43.759]], "sites_fractional": [["Si", 0.0052, 0.5069, 0.627], ["Si", 0.1684, 0.8406, 0.6266], ["Si", 0.0017, 0.0065, 0.6262], ["Si", 0.167, 0.3389, 0.6263], ["Si", 0.3376, 0.6759, 0.627], ["Si", 0.3367, 0.1738, 0.6272], ["Si", 0.5026, 0.5051, 0.6262], ["Si", 0.6679, 0.8397, 0.6263], ["Si", 0.5017, 0.0079, 0.6256], ["Si", 0.6682, 0.3395, 0.6272], ["Si", 0.8376, 0.6753, 0.6264], ["Si", 0.8344, 0.1722, 0.627], ["C", 0.1695, 0.6724, 0.6122], ["C", 0.3345, 0.0061, 0.612], ["C", 0.1688, 0.173, 0.6125], ["C", 0.3356, 0.5058, 0.6126], ["C", 0.5026, 0.8398, 0.6117], ["C", 0.503, 0.3398, 0.6119], ["C", 0.669, 0.6722, 0.6126], ["C", 0.8339, 0.0049, 0.6122], ["C", 0.669, 0.1738, 0.6122], ["C", 0.837, 0.5064, 0.6132], ["C", 0.0015, 0.8391, 0.6116], ["C", 0.0014, 0.339, 0.6122], ["Si", 0.167, 0.6674, 0.569], ["Si", 0.3333, 0.001, 0.569], ["Si", 0.1671, 0.1678, 0.5691], ["Si", 0.3335, 0.5008, 0.569], ["Si", 0.5003, 0.8343, 0.5687], ["Si", 0.5004, 0.3342, 0.5689], ["Si", 0.6671, 0.6676, 0.5689], ["Si", 0.8331, 0.0007, 0.5689], ["Si", 0.667, 0.168, 0.569], ["Si", 0.8341, 0.5011, 0.5692], ["Si", 0.0001, 0.8341, 0.5687], ["Si", 0.0002, 0.3344, 0.5689], ["C", 0.1667, 0.5, 0.5545], ["C", 0.3333, 0.8333, 0.5545], ["C", 0.1667, 1.0, 0.5545], ["C", 0.3333, 0.3333, 0.5545], ["C", 0.5, 0.6667, 0.5545], ["C", 0.5, 0.1667, 0.5545], ["C", 0.6667, 0.5, 0.5545], ["C", 0.8333, 0.8333, 0.5545], ["C", 0.6667, 1.0, 0.5545], ["C", 0.8333, 0.3333, 0.5545], ["C", 0.0, 0.6667, 0.5545], ["C", 0.0, 0.1667, 0.5545], ["Si", 0.1667, 0.5, 0.5112], ["Si", 0.3333, 0.8333, 0.5112], ["Si", 0.1667, 1.0, 0.5112], ["Si", 0.3333, 0.3333, 0.5112], ["Si", 0.5, 0.6667, 0.5112], ["Si", 0.5, 0.1667, 0.5112], ["Si", 0.6667, 0.5, 0.5112], ["Si", 0.8333, 0.8333, 0.5112], ["Si", 0.6667, 1.0, 0.5112], ["Si", 0.8333, 0.3333, 0.5112], ["Si", 0.0, 0.6667, 0.5112], ["Si", 0.0, 0.1667, 0.5112], ["C", 0.1667, 0.6667, 0.4968], ["C", 0.3333, 0.0, 0.4968], ["C", 0.1667, 0.1667, 0.4968], ["C", 0.3333, 0.5, 0.4968], ["C", 0.5, 0.8333, 0.4968], ["C", 0.5, 0.3333, 0.4968], ["C", 0.6667, 0.6667, 0.4968], ["C", 0.8333, 0.0, 0.4968], ["C", 0.6667, 0.1667, 0.4968], ["C", 0.8333, 0.5, 0.4968], ["C", 0.0, 0.8333, 0.4968], ["C", 0.0, 0.3333, 0.4968], ["Si", 0.1667, 0.6667, 0.4536], ["Si", 0.3333, 0.0, 0.4536], ["Si", 0.1667, 0.1667, 0.4536], ["Si", 0.3333, 0.5, 0.4536], ["Si", 0.5, 0.8333, 0.4536], ["Si", 0.5, 0.3333, 0.4536], ["Si", 0.6667, 0.6667, 0.4536], ["Si", 0.8333, 0.0, 0.4536], ["Si", 0.6667, 0.1667, 0.4536], ["Si", 0.8333, 0.5, 0.4536], ["Si", 0.0, 0.8333, 0.4536], ["Si", 0.0, 0.3333, 0.4536], ["C", 1.0, 0.5, 0.4394], ["C", 0.1667, 0.8333, 0.4394], ["C", 0.0, 0.0, 0.4394], ["C", 0.1667, 0.3333, 0.4394], ["C", 0.3333, 0.6667, 0.4394], ["C", 0.3333, 0.1667, 0.4394], ["C", 0.5, 0.5, 0.4394], ["C", 0.6667, 0.8333, 0.4394], ["C", 0.5, 1.0, 0.4394], ["C", 0.6667, 0.3333, 0.4394], ["C", 0.8333, 0.6667, 0.4394], ["C", 0.8333, 0.1667, 0.4394], ["Si", 1.0, 0.5, 0.3961], ["Si", 0.1667, 0.8333, 0.3961], ["Si", 0.0, 0.0, 0.3961], ["Si", 0.1667, 0.3333, 0.3961], ["Si", 0.3333, 0.6667, 0.3961], ["Si", 0.3333, 0.1667, 0.3961], ["Si", 0.5, 0.5, 0.3961], ["Si", 0.6667, 0.8333, 0.3961], ["Si", 0.5, 1.0, 0.3961], ["Si", 0.6667, 0.3333, 0.3961], ["Si", 0.8333, 0.6667, 0.3961], ["Si", 0.8333, 0.1667, 0.3961], ["C", 0.1667, 0.6667, 0.3817], ["C", 0.3333, 0.0, 0.3817], ["C", 0.1667, 0.1667, 0.3817], ["C", 0.3333, 0.5, 0.3817], ["C", 0.5, 0.8333, 0.3817], ["C", 0.5, 0.3333, 0.3817], ["C", 0.6667, 0.6667, 0.3817], ["C", 0.8333, 0.0, 0.3817], ["C", 0.6667, 0.1667, 0.3817], ["C", 0.8333, 0.5, 0.3817], ["C", 0.0, 0.8333, 0.3817], ["C", 0.0, 0.3333, 0.3817], ["H", 0.1667, 0.6667, 0.3572], ["H", 0.3333, 0.0, 0.3572], ["H", 0.1667, 0.1667, 0.3572], ["H", 0.3333, 0.5, 0.3572], ["H", 0.5, 0.8333, 0.3572], ["H", 0.5, 0.3333, 0.3572], ["H", 0.6667, 0.6667, 0.3572], ["H", 0.8333, 0.0, 0.3572], ["H", 0.6667, 0.1667, 0.3572], ["H", 0.8333, 0.5, 0.3572], ["H", 0.0, 0.8333, 0.3572], ["H", 0.0, 0.3333, 0.3572], ["Si", 0.9946, 0.4968, 0.9986], ["Si", 0.165, 0.8329, 0.999], ["Si", 0.9954, 0.9966, 0.9988], ["Si", 0.1628, 0.3315, 0.0011], ["Si", 0.3336, 0.6634, 0.998], ["Si", 0.3305, 0.167, 0.9992], ["Si", 0.4981, 0.4973, 0.0001], ["Si", 0.667, 0.8319, 0.0006], ["Si", 0.4992, 0.9983, 0.0002], ["Si", 0.6611, 0.3281, 0.0005], ["Si", 0.8301, 0.6608, 0.0005], ["Si", 0.8293, 0.1626, 0.9998], ["C", 0.1652, 0.6644, 0.0127], ["C", 0.3317, 0.9991, 0.0135], ["C", 0.1629, 0.1642, 0.014], ["C", 0.3315, 0.4983, 0.0143], ["C", 0.498, 0.8306, 0.0135], ["C", 0.4968, 0.3315, 0.0147], ["C", 0.6652, 0.6642, 0.0143], ["C", 0.8318, 0.9989, 0.0147], ["C", 0.6645, 0.1635, 0.0147], ["C", 0.8303, 0.4958, 0.0145], ["C", 0.9975, 0.8303, 0.0137], ["C", 0.9956, 0.3314, 0.0138], ["Si", 0.1664, 0.6662, 0.0567], ["Si", 0.333, 0.9999, 0.0571], ["Si", 0.1661, 0.1661, 0.0572], ["Si", 0.333, 0.4999, 0.0574], ["Si", 0.4993, 0.8327, 0.0572], ["Si", 0.4992, 0.333, 0.0575], ["Si", 0.6665, 0.6662, 0.0576], ["Si", 0.8333, 0.0001, 0.0575], ["Si", 0.6663, 0.166, 0.0576], ["Si", 0.8332, 0.4994, 0.0575], ["Si", 0.9998, 0.8329, 0.0571], ["Si", 0.999, 0.3331, 0.0573], ["C", 0.1667, 0.5, 0.0718], ["C", 0.3333, 0.8333, 0.0718], ["C", 0.1667, 1.0, 0.0718], ["C", 0.3333, 0.3333, 0.0718], ["C", 0.5, 0.6667, 0.0718], ["C", 0.5, 0.1667, 0.0718], ["C", 0.6667, 0.5, 0.0718], ["C", 0.8333, 0.8333, 0.0718], ["C", 0.6667, 1.0, 0.0718], ["C", 0.8333, 0.3333, 0.0718], ["C", 0.0, 0.6667, 0.0718], ["C", 0.0, 0.1667, 0.0718], ["Si", 0.1667, 0.5, 0.1151], ["Si", 0.3333, 0.8333, 0.1151], ["Si", 0.1667, 1.0, 0.1151], ["Si", 0.3333, 0.3333, 0.1151], ["Si", 0.5, 0.6667, 0.1151], ["Si", 0.5, 0.1667, 0.1151], ["Si", 0.6667, 0.5, 0.1151], ["Si", 0.8333, 0.8333, 0.1151], ["Si", 0.6667, 1.0, 0.1151], ["Si", 0.8333, 0.3333, 0.1151], ["Si", 0.0, 0.6667, 0.1151], ["Si", 0.0, 0.1667, 0.1151], ["C", 0.1667, 0.6667, 0.1295], ["C", 0.3333, 0.0, 0.1295], ["C", 0.1667, 0.1667, 0.1295], ["C", 0.3333, 0.5, 0.1295], ["C", 0.5, 0.8333, 0.1295], ["C", 0.5, 0.3333, 0.1295], ["C", 0.6667, 0.6667, 0.1295], ["C", 0.8333, 0.0, 0.1295], ["C", 0.6667, 0.1667, 0.1295], ["C", 0.8333, 0.5, 0.1295], ["C", 0.0, 0.8333, 0.1295], ["C", 0.0, 0.3333, 0.1295], ["Si", 0.1667, 0.6667, 0.1726], ["Si", 0.3333, 0.0, 0.1726], ["Si", 0.1667, 0.1667, 0.1726], ["Si", 0.3333, 0.5, 0.1726], ["Si", 0.5, 0.8333, 0.1726], ["Si", 0.5, 0.3333, 0.1726], ["Si", 0.6667, 0.6667, 0.1726], ["Si", 0.8333, 0.0, 0.1726], ["Si", 0.6667, 0.1667, 0.1726], ["Si", 0.8333, 0.5, 0.1726], ["Si", 0.0, 0.8333, 0.1726], ["Si", 0.0, 0.3333, 0.1726], ["C", 1.0, 0.5, 0.1869], ["C", 0.1667, 0.8333, 0.1869], ["C", 0.0, 0.0, 0.1869], ["C", 0.1667, 0.3333, 0.1869], ["C", 0.3333, 0.6667, 0.1869], ["C", 0.3333, 0.1667, 0.1869], ["C", 0.5, 0.5, 0.1869], ["C", 0.6667, 0.8333, 0.1869], ["C", 0.5, 1.0, 0.1869], ["C", 0.6667, 0.3333, 0.1869], ["C", 0.8333, 0.6667, 0.1869], ["C", 0.8333, 0.1667, 0.1869], ["Si", 1.0, 0.5, 0.2302], ["Si", 0.1667, 0.8333, 0.2302], ["Si", 0.0, 0.0, 0.2302], ["Si", 0.1667, 0.3333, 0.2302], ["Si", 0.3333, 0.6667, 0.2302], ["Si", 0.3333, 0.1667, 0.2302], ["Si", 0.5, 0.5, 0.2302], ["Si", 0.6667, 0.8333, 0.2302], ["Si", 0.5, 1.0, 0.2302], ["Si", 0.6667, 0.3333, 0.2302], ["Si", 0.8333, 0.6667, 0.2302], ["Si", 0.8333, 0.1667, 0.2302], ["C", 0.1667, 0.6667, 0.2446], ["C", 0.3333, 0.0, 0.2446], ["C", 0.1667, 0.1667, 0.2446], ["C", 0.3333, 0.5, 0.2446], ["C", 0.5, 0.8333, 0.2446], ["C", 0.5, 0.3333, 0.2446], ["C", 0.6667, 0.6667, 0.2446], ["C", 0.8333, 0.0, 0.2446], ["C", 0.6667, 0.1667, 0.2446], ["C", 0.8333, 0.5, 0.2446], ["C", 0.0, 0.8333, 0.2446], ["C", 0.0, 0.3333, 0.2446], ["H", 0.1667, 0.6667, 0.269], ["H", 0.3333, 0.0, 0.269], ["H", 0.1667, 0.1667, 0.269], ["H", 0.3333, 0.5, 0.269], ["H", 0.5, 0.8333, 0.269], ["H", 0.5, 0.3333, 0.269], ["H", 0.6667, 0.6667, 0.269], ["H", 0.8333, 0.0, 0.269], ["H", 0.6667, 0.1667, 0.269], ["H", 0.8333, 0.5, 0.269], ["H", 0.0, 0.8333, 0.269], ["H", 0.0, 0.3333, 0.269], ["O", 0.5111, 0.6915, 0.7159], ["Sc", 0.8459, 0.9781, 0.8733], ["O", 0.841, 0.1772, 0.6638], ["Sc", 0.1697, 0.791, 0.8059], ["O", 0.0737, 0.2135, 0.7896], ["Hf", 0.5371, 0.8964, 0.6932], ["O", 0.9991, 0.6294, 0.8422], ["O", 0.3247, 0.2201, 0.777], ["N", 0.8121, 0.783, 0.8499], ["O", 0.1585, 0.2499, 0.9095], ["O", 0.0292, 0.1344, 0.8454], ["O", 0.0141, 0.1904, 0.7289], ["Sc", 0.8366, 0.5011, 0.6934], ["O", 0.1891, 0.4671, 0.8469], ["O", 0.3509, 0.1884, 0.6638], ["N", 0.3323, 0.653, 0.9579], ["Sc", 0.2532, 0.3378, 0.8688], ["Sc", 0.4918, 0.3095, 0.6947], ["O", 0.5277, 0.0114, 0.9022], ["O", 0.3543, 0.3619, 0.7179], ["O", 0.1666, 0.8291, 0.961], ["Sc", 0.6982, 0.7696, 0.8102], ["N", 0.864, 0.3683, 0.7237], ["O", 0.6525, 0.4512, 0.8394], ["O", 0.165, 0.4956, 0.909], ["Sc", 0.6318, 0.5832, 0.8705], ["O", 0.3295, 0.2726, 0.8338], ["O", 0.3478, 0.798, 0.839], ["Hf", 0.168, 0.666, 0.9381], ["O", 0.7014, 0.843, 0.905], ["O", 0.3593, 0.8369, 0.7218], ["N", 0.8467, 0.8412, 0.7218], ["O", 0.6692, 0.3514, 0.6648], ["Sc", 0.21, 0.3184, 0.7515], ["Hf", 0.0305, 0.534, 0.7521], ["O", 0.82, 0.6454, 0.9623], ["N", 0.329, 0.1655, 0.96], ["O", 0.49, 0.4975, 0.9626], ["Sc", 0.9786, 0.2968, 0.695], ["N", 0.7276, 0.0941, 0.7832], ["Hf", 0.0351, 0.8903, 0.6941], ["Sc", 0.827, 0.8093, 0.9358], ["O", 0.8374, 0.6836, 0.6651], ["O", 0.9934, 0.9299, 0.9001], ["O", 0.8921, 0.3977, 0.9025], ["O", 0.0101, 0.5104, 0.6658], ["Sc", 0.8406, 0.0154, 0.7458], ["O", 0.9604, 0.6366, 0.7852], ["Hf", 0.3334, 0.4773, 0.9355], ["Sc", 0.9839, 0.2988, 0.932], ["Hf", 0.504, 0.4177, 0.8018], ["O", 0.6799, 0.0356, 0.7235], ["O", 0.9095, 0.37, 0.7845], ["Sc", 0.8956, 0.7596, 0.7613], ["O", 0.67, 0.5097, 0.7135], ["O", 0.3852, 0.9619, 0.7858], ["O", 0.8226, 0.132, 0.9016], ["Hf", 0.7031, 0.2288, 0.7516], ["O", 0.8588, 0.9079, 0.7833], ["N", 0.0166, 0.6826, 0.7218], ["N", 0.9869, 0.9853, 0.9599], ["O", 0.5109, 0.1826, 0.7305], ["Hf", 0.0479, 0.5063, 0.8703], ["N", 0.1935, 0.5155, 0.7246], ["O", 0.6217, 0.3028, 0.9025], ["O", 0.5043, 0.51, 0.6648], ["O", 0.5203, 0.7882, 0.7938], ["O", 0.8257, 0.1569, 0.9618], ["Hf", 0.3477, 0.9446, 0.872], ["O", 0.6915, 0.6095, 0.7858], ["Hf", 0.1842, 0.7018, 0.6921], ["O", 0.7299, 0.0241, 0.8415], ["O", 0.5183, 0.0951, 0.8468], ["Hf", 0.8999, 0.2001, 0.8134], ["Hf", 0.4872, 0.1538, 0.9356], ["O", 0.5077, 0.5852, 0.8332], ["Hf", 0.9771, 0.7789, 0.8702], ["N", 0.3445, 0.6843, 0.6664], ["Hf", 0.8197, 0.4656, 0.8132], ["Hf", 0.3378, 0.6141, 0.8163], ["Hf", 0.1551, 0.1042, 0.8128], ["Hf", 0.552, 0.9819, 0.8109], ["O", 0.305, 0.057, 0.9032], ["N", 0.9846, 0.4946, 0.958], ["O", 0.0031, 0.0057, 0.6632], ["Sc", 0.3744, 0.6887, 0.7514], ["O", 0.185, 0.026, 0.7218], ["O", 0.6608, 0.8345, 0.6647], ["N", 0.8667, 0.336, 0.8439], ["O", 0.4303, 0.4805, 0.8943], ["O", 0.1648, 0.352, 0.6645], ["O", 0.5105, 0.0044, 0.9619], ["Hf", 0.1554, 0.0801, 0.9307], ["Hf", 0.6857, 0.6891, 0.6961], ["O", 0.5095, 0.0117, 0.6629], ["O", 0.6387, 0.3332, 0.7856], ["Hf", 0.7924, 0.4701, 0.9339], ["O", 0.1533, 0.7333, 0.8929], ["N", 0.6502, 0.3183, 0.9618], ["Sc", 0.6636, 0.9764, 0.933], ["O", 0.8127, 0.6284, 0.9009], ["N", 0.2142, 0.6412, 0.7839], ["O", 0.3674, 0.4922, 0.7811], ["O", 0.1267, 0.935, 0.7831], ["Hf", 0.3234, 0.0563, 0.7533], ["O", 0.1718, 0.9325, 0.8449], ["Hf", 0.3291, 0.5039, 0.6908], ["O", 0.1591, 0.3362, 0.963], ["O", 0.6764, 0.836, 0.9632], ["N", 0.1595, 0.8384, 0.6654], ["Hf", 0.707, 0.2053, 0.8766]]}, "structure_after_r2scan": {"lattice_angstrom": [[9.228, 5.328, 0.0], [-9.228, 5.328, 0.0], [0.0, 0.0, 43.759]], "sites_fractional": [["Si", 0.0041, 0.5038, 0.6267], ["Si", 0.1676, 0.8381, 0.6267], ["Si", 0.0014, 0.0042, 0.626], ["Si", 0.1664, 0.3359, 0.6261], ["Si", 0.337, 0.6729, 0.6272], ["Si", 0.3363, 0.1709, 0.627], ["Si", 0.5022, 0.5021, 0.626], ["Si", 0.6679, 0.837, 0.6262], ["Si", 0.5015, 0.0049, 0.6257], ["Si", 0.6675, 0.3362, 0.627], ["Si", 0.837, 0.6725, 0.6263], ["Si", 0.8339, 0.1693, 0.6267], ["C", 0.1689, 0.67, 0.6124], ["C", 0.3345, 0.0035, 0.6121], ["C", 0.1686, 0.1706, 0.6124], ["C", 0.3352, 0.5032, 0.6127], ["C", 0.5025, 0.8374, 0.6119], ["C", 0.5026, 0.3371, 0.6119], ["C", 0.6685, 0.6698, 0.6125], ["C", 0.8338, 0.0025, 0.6122], ["C", 0.6684, 0.171, 0.6122], ["C", 0.8363, 0.5039, 0.6132], ["C", 0.001, 0.837, 0.6116], ["C", 0.0009, 0.3365, 0.6121], ["Si", 0.1671, 0.6671, 0.5691], ["Si", 0.3333, 0.0005, 0.569], ["Si", 0.1671, 0.1673, 0.569], ["Si", 0.3335, 0.5004, 0.569], ["Si", 0.5002, 0.8338, 0.5688], ["Si", 0.5003, 0.3337, 0.5689], ["Si", 0.667, 0.6672, 0.5689], ["Si", 0.833, 0.0002, 0.5689], ["Si", 0.6669, 0.1674, 0.569], ["Si", 0.834, 0.5006, 0.5692], ["Si", 0.0001, 0.8337, 0.5687], ["Si", 0.0001, 0.3339, 0.5689], ["C", 0.1667, 0.5, 0.5545], ["C", 0.3333, 0.8333, 0.5545], ["C", 0.1667, 1.0, 0.5545], ["C", 0.3333, 0.3333, 0.5545], ["C", 0.5, 0.6667, 0.5545], ["C", 0.5, 0.1667, 0.5545], ["C", 0.6667, 0.5, 0.5545], ["C", 0.8333, 0.8333, 0.5545], ["C", 0.6667, 1.0, 0.5545], ["C", 0.8333, 0.3333, 0.5545], ["C", 0.0, 0.6667, 0.5545], ["C", 0.0, 0.1667, 0.5545], ["Si", 0.1667, 0.5, 0.5112], ["Si", 0.3333, 0.8333, 0.5112], ["Si", 0.1667, 1.0, 0.5112], ["Si", 0.3333, 0.3333, 0.5112], ["Si", 0.5, 0.6667, 0.5112], ["Si", 0.5, 0.1667, 0.5112], ["Si", 0.6667, 0.5, 0.5112], ["Si", 0.8333, 0.8333, 0.5112], ["Si", 0.6667, 1.0, 0.5112], ["Si", 0.8333, 0.3333, 0.5112], ["Si", 0.0, 0.6667, 0.5112], ["Si", 0.0, 0.1667, 0.5112], ["C", 0.1667, 0.6667, 0.4968], ["C", 0.3333, 0.0, 0.4968], ["C", 0.1667, 0.1667, 0.4968], ["C", 0.3333, 0.5, 0.4968], ["C", 0.5, 0.8333, 0.4968], ["C", 0.5, 0.3333, 0.4968], ["C", 0.6667, 0.6667, 0.4968], ["C", 0.8333, 0.0, 0.4968], ["C", 0.6667, 0.1667, 0.4968], ["C", 0.8333, 0.5, 0.4968], ["C", 0.0, 0.8333, 0.4968], ["C", 0.0, 0.3333, 0.4968], ["Si", 0.1667, 0.6667, 0.4536], ["Si", 0.3333, 0.0, 0.4536], ["Si", 0.1667, 0.1667, 0.4536], ["Si", 0.3333, 0.5, 0.4536], ["Si", 0.5, 0.8333, 0.4536], ["Si", 0.5, 0.3333, 0.4536], ["Si", 0.6667, 0.6667, 0.4536], ["Si", 0.8333, 0.0, 0.4536], ["Si", 0.6667, 0.1667, 0.4536], ["Si", 0.8333, 0.5, 0.4536], ["Si", 0.0, 0.8333, 0.4536], ["Si", 0.0, 0.3333, 0.4536], ["C", 1.0, 0.5, 0.4394], ["C", 0.1667, 0.8333, 0.4394], ["C", 0.0, 0.0, 0.4394], ["C", 0.1667, 0.3333, 0.4394], ["C", 0.3333, 0.6667, 0.4394], ["C", 0.3333, 0.1667, 0.4394], ["C", 0.5, 0.5, 0.4394], ["C", 0.6667, 0.8333, 0.4394], ["C", 0.5, 1.0, 0.4394], ["C", 0.6667, 0.3333, 0.4394], ["C", 0.8333, 0.6667, 0.4394], ["C", 0.8333, 0.1667, 0.4394], ["Si", 1.0, 0.5, 0.3961], ["Si", 0.1667, 0.8333, 0.3961], ["Si", 0.0, 0.0, 0.3961], ["Si", 0.1667, 0.3333, 0.3961], ["Si", 0.3333, 0.6667, 0.3961], ["Si", 0.3333, 0.1667, 0.3961], ["Si", 0.5, 0.5, 0.3961], ["Si", 0.6667, 0.8333, 0.3961], ["Si", 0.5, 1.0, 0.3961], ["Si", 0.6667, 0.3333, 0.3961], ["Si", 0.8333, 0.6667, 0.3961], ["Si", 0.8333, 0.1667, 0.3961], ["C", 0.1667, 0.6667, 0.3817], ["C", 0.3333, 0.0, 0.3817], ["C", 0.1667, 0.1667, 0.3817], ["C", 0.3333, 0.5, 0.3817], ["C", 0.5, 0.8333, 0.3817], ["C", 0.5, 0.3333, 0.3817], ["C", 0.6667, 0.6667, 0.3817], ["C", 0.8333, 0.0, 0.3817], ["C", 0.6667, 0.1667, 0.3817], ["C", 0.8333, 0.5, 0.3817], ["C", 0.0, 0.8333, 0.3817], ["C", 0.0, 0.3333, 0.3817], ["H", 0.1667, 0.6667, 0.3572], ["H", 0.3333, 0.0, 0.3572], ["H", 0.1667, 0.1667, 0.3572], ["H", 0.3333, 0.5, 0.3572], ["H", 0.5, 0.8333, 0.3572], ["H", 0.5, 0.3333, 0.3572], ["H", 0.6667, 0.6667, 0.3572], ["H", 0.8333, 0.0, 0.3572], ["H", 0.6667, 0.1667, 0.3572], ["H", 0.8333, 0.5, 0.3572], ["H", 0.0, 0.8333, 0.3572], ["H", 0.0, 0.3333, 0.3572], ["Si", 0.9944, 0.4944, 0.9985], ["Si", 0.1652, 0.8309, 0.9989], ["Si", 0.9952, 0.9941, 0.9987], ["Si", 0.1632, 0.3293, 0.0011], ["Si", 0.3341, 0.6617, 0.9981], ["Si", 0.3306, 0.1651, 0.999], ["Si", 0.4981, 0.4959, 0.0002], ["Si", 0.6671, 0.8302, 0.0008], ["Si", 0.4995, 0.9968, 0.0004], ["Si", 0.6607, 0.3264, 0.0005], ["Si", 0.83, 0.6588, 0.0006], ["Si", 0.8293, 0.1607, 0.0], ["C", 0.1653, 0.6628, 0.0126], ["C", 0.3318, 0.9974, 0.0135], ["C", 0.163, 0.1623, 0.0138], ["C", 0.3315, 0.4965, 0.0143], ["C", 0.4984, 0.8292, 0.0136], ["C", 0.4967, 0.3302, 0.0146], ["C", 0.6653, 0.6628, 0.0143], ["C", 0.8319, 0.9972, 0.0147], ["C", 0.6647, 0.1623, 0.0148], ["C", 0.8301, 0.4941, 0.0144], ["C", 0.9978, 0.8283, 0.0136], ["C", 0.9962, 0.3297, 0.0137], ["Si", 0.1664, 0.6658, 0.0567], ["Si", 0.333, 0.9996, 0.0571], ["Si", 0.166, 0.1657, 0.0572], ["Si", 0.333, 0.4996, 0.0574], ["Si", 0.4993, 0.8324, 0.0572], ["Si", 0.4991, 0.3327, 0.0575], ["Si", 0.6665, 0.6659, 0.0576], ["Si", 0.8334, 0.9998, 0.0575], ["Si", 0.6664, 0.1658, 0.0576], ["Si", 0.833, 0.499, 0.0575], ["Si", 0.9997, 0.8325, 0.0571], ["Si", 0.999, 0.3327, 0.0573], ["C", 0.1667, 0.5, 0.0718], ["C", 0.3333, 0.8333, 0.0718], ["C", 0.1667, 1.0, 0.0718], ["C", 0.3333, 0.3333, 0.0718], ["C", 0.5, 0.6667, 0.0718], ["C", 0.5, 0.1667, 0.0718], ["C", 0.6667, 0.5, 0.0718], ["C", 0.8333, 0.8333, 0.0718], ["C", 0.6667, 1.0, 0.0718], ["C", 0.8333, 0.3333, 0.0718], ["C", 0.0, 0.6667, 0.0718], ["C", 0.0, 0.1667, 0.0718], ["Si", 0.1667, 0.5, 0.1151], ["Si", 0.3333, 0.8333, 0.1151], ["Si", 0.1667, 1.0, 0.1151], ["Si", 0.3333, 0.3333, 0.1151], ["Si", 0.5, 0.6667, 0.1151], ["Si", 0.5, 0.1667, 0.1151], ["Si", 0.6667, 0.5, 0.1151], ["Si", 0.8333, 0.8333, 0.1151], ["Si", 0.6667, 1.0, 0.1151], ["Si", 0.8333, 0.3333, 0.1151], ["Si", 0.0, 0.6667, 0.1151], ["Si", 0.0, 0.1667, 0.1151], ["C", 0.1667, 0.6667, 0.1295], ["C", 0.3333, 0.0, 0.1295], ["C", 0.1667, 0.1667, 0.1295], ["C", 0.3333, 0.5, 0.1295], ["C", 0.5, 0.8333, 0.1295], ["C", 0.5, 0.3333, 0.1295], ["C", 0.6667, 0.6667, 0.1295], ["C", 0.8333, 0.0, 0.1295], ["C", 0.6667, 0.1667, 0.1295], ["C", 0.8333, 0.5, 0.1295], ["C", 0.0, 0.8333, 0.1295], ["C", 0.0, 0.3333, 0.1295], ["Si", 0.1667, 0.6667, 0.1726], ["Si", 0.3333, 0.0, 0.1726], ["Si", 0.1667, 0.1667, 0.1726], ["Si", 0.3333, 0.5, 0.1726], ["Si", 0.5, 0.8333, 0.1726], ["Si", 0.5, 0.3333, 0.1726], ["Si", 0.6667, 0.6667, 0.1726], ["Si", 0.8333, 0.0, 0.1726], ["Si", 0.6667, 0.1667, 0.1726], ["Si", 0.8333, 0.5, 0.1726], ["Si", 0.0, 0.8333, 0.1726], ["Si", 0.0, 0.3333, 0.1726], ["C", 1.0, 0.5, 0.1869], ["C", 0.1667, 0.8333, 0.1869], ["C", 0.0, 0.0, 0.1869], ["C", 0.1667, 0.3333, 0.1869], ["C", 0.3333, 0.6667, 0.1869], ["C", 0.3333, 0.1667, 0.1869], ["C", 0.5, 0.5, 0.1869], ["C", 0.6667, 0.8333, 0.1869], ["C", 0.5, 1.0, 0.1869], ["C", 0.6667, 0.3333, 0.1869], ["C", 0.8333, 0.6667, 0.1869], ["C", 0.8333, 0.1667, 0.1869], ["Si", 1.0, 0.5, 0.2302], ["Si", 0.1667, 0.8333, 0.2302], ["Si", 0.0, 0.0, 0.2302], ["Si", 0.1667, 0.3333, 0.2302], ["Si", 0.3333, 0.6667, 0.2302], ["Si", 0.3333, 0.1667, 0.2302], ["Si", 0.5, 0.5, 0.2302], ["Si", 0.6667, 0.8333, 0.2302], ["Si", 0.5, 1.0, 0.2302], ["Si", 0.6667, 0.3333, 0.2302], ["Si", 0.8333, 0.6667, 0.2302], ["Si", 0.8333, 0.1667, 0.2302], ["C", 0.1667, 0.6667, 0.2446], ["C", 0.3333, 0.0, 0.2446], ["C", 0.1667, 0.1667, 0.2446], ["C", 0.3333, 0.5, 0.2446], ["C", 0.5, 0.8333, 0.2446], ["C", 0.5, 0.3333, 0.2446], ["C", 0.6667, 0.6667, 0.2446], ["C", 0.8333, 0.0, 0.2446], ["C", 0.6667, 0.1667, 0.2446], ["C", 0.8333, 0.5, 0.2446], ["C", 0.0, 0.8333, 0.2446], ["C", 0.0, 0.3333, 0.2446], ["H", 0.1667, 0.6667, 0.269], ["H", 0.3333, 0.0, 0.269], ["H", 0.1667, 0.1667, 0.269], ["H", 0.3333, 0.5, 0.269], ["H", 0.5, 0.8333, 0.269], ["H", 0.5, 0.3333, 0.269], ["H", 0.6667, 0.6667, 0.269], ["H", 0.8333, 0.0, 0.269], ["H", 0.6667, 0.1667, 0.269], ["H", 0.8333, 0.5, 0.269], ["H", 0.0, 0.8333, 0.269], ["H", 0.0, 0.3333, 0.269], ["O", 0.5105, 0.685, 0.7158], ["Sc", 0.8442, 0.9692, 0.8734], ["O", 0.8395, 0.1727, 0.6636], ["Sc", 0.17, 0.7778, 0.8064], ["O", 0.0694, 0.193, 0.7883], ["Hf", 0.5373, 0.8904, 0.693], ["O", 0.9974, 0.6185, 0.8426], ["O", 0.3262, 0.2049, 0.7768], ["N", 0.8096, 0.771, 0.8501], ["O", 0.1523, 0.2416, 0.9093], ["O", 0.0297, 0.1208, 0.8451], ["O", 0.0152, 0.1809, 0.7279], ["Sc", 0.836, 0.4941, 0.6933], ["O", 0.1885, 0.4537, 0.847], ["O", 0.3495, 0.1829, 0.6637], ["N", 0.3315, 0.6489, 0.958], ["Sc", 0.2519, 0.3232, 0.8687], ["Sc", 0.4915, 0.3, 0.6947], ["O", 0.5259, 0.0048, 0.9026], ["O", 0.3553, 0.3551, 0.7174], ["O", 0.167, 0.825, 0.9609], ["Sc", 0.6969, 0.7539, 0.8101], ["N", 0.8629, 0.3586, 0.7235], ["O", 0.652, 0.4355, 0.8394], ["O", 0.1672, 0.4932, 0.9094], ["Sc", 0.6295, 0.5656, 0.8704], ["O", 0.329, 0.2599, 0.8334], ["O", 0.3468, 0.7848, 0.8392], ["Hf", 0.1685, 0.6615, 0.9381], ["O", 0.7006, 0.8395, 0.9055], ["O", 0.3583, 0.8315, 0.722], ["N", 0.847, 0.8324, 0.7219], ["O", 0.6684, 0.3461, 0.6646], ["Sc", 0.2117, 0.3044, 0.7512], ["Hf", 0.0305, 0.5222, 0.752], ["O", 0.82, 0.6412, 0.9624], ["N", 0.3285, 0.1626, 0.9596], ["O", 0.4897, 0.4956, 0.9626], ["Sc", 0.9793, 0.2887, 0.6946], ["N", 0.7271, 0.0815, 0.7834], ["Hf", 0.0349, 0.8893, 0.6937], ["Sc", 0.8254, 0.804, 0.936], ["O", 0.8367, 0.6792, 0.665], ["O", 0.9919, 0.9213, 0.9002], ["O", 0.8936, 0.3928, 0.9022], ["O", 0.0095, 0.5067, 0.6656], ["Sc", 0.8448, 0.007, 0.7463], ["O", 0.9612, 0.6238, 0.7854], ["Hf", 0.3331, 0.4725, 0.9355], ["Sc", 0.9835, 0.2921, 0.9322], ["Hf", 0.5038, 0.402, 0.8016], ["O", 0.682, 0.0268, 0.7238], ["O", 0.9097, 0.3563, 0.7843], ["Sc", 0.8957, 0.746, 0.7613], ["O", 0.6695, 0.5029, 0.7132], ["O", 0.3869, 0.9482, 0.7855], ["O", 0.8215, 0.1264, 0.9016], ["Hf", 0.7028, 0.216, 0.7512], ["O", 0.8582, 0.8928, 0.7832], ["N", 0.016, 0.6726, 0.7221], ["N", 0.9859, 0.9807, 0.9597], ["O", 0.5103, 0.1712, 0.7302], ["Hf", 0.0496, 0.4976, 0.8704], ["N", 0.193, 0.5068, 0.7243], ["O", 0.6234, 0.2977, 0.9022], ["O", 0.5049, 0.5057, 0.6646], ["O", 0.5202, 0.7747, 0.7938], ["O", 0.8259, 0.1541, 0.9619], ["Hf", 0.3462, 0.936, 0.8724], ["O", 0.6927, 0.5944, 0.7858], ["Hf", 0.1825, 0.6967, 0.6916], ["O", 0.7305, 0.0145, 0.8415], ["O", 0.5182, 0.084, 0.8467], ["Hf", 0.9005, 0.1872, 0.8133], ["Hf", 0.4871, 0.1502, 0.9355], ["O", 0.5091, 0.5721, 0.8331], ["Hf", 0.9751, 0.7693, 0.8705], ["N", 0.3447, 0.6799, 0.6668], ["Hf", 0.8206, 0.4525, 0.813], ["Hf", 0.3383, 0.6, 0.8163], ["Hf", 0.1553, 0.0899, 0.8126], ["Hf", 0.5518, 0.9686, 0.8113], ["O", 0.3047, 0.0534, 0.9026], ["N", 0.9848, 0.4898, 0.958], ["O", 0.0022, 0.003, 0.6631], ["Sc", 0.3751, 0.6845, 0.7515], ["O", 0.1845, 0.0203, 0.7221], ["O", 0.6605, 0.8294, 0.6647], ["N", 0.8682, 0.3246, 0.8438], ["O", 0.4283, 0.4692, 0.8941], ["O", 0.165, 0.3477, 0.6643], ["O", 0.5105, 0.0027, 0.9622], ["Hf", 0.1545, 0.0739, 0.9306], ["Hf", 0.6846, 0.6817, 0.696], ["O", 0.5084, 0.0057, 0.6631], ["O", 0.6391, 0.3194, 0.7854], ["Hf", 0.794, 0.4653, 0.9343], ["O", 0.1573, 0.7293, 0.8928], ["N", 0.649, 0.3143, 0.9616], ["Sc", 0.6633, 0.9725, 0.9333], ["O", 0.8119, 0.6205, 0.9009], ["N", 0.215, 0.6293, 0.7841], ["O", 0.3645, 0.4749, 0.7816], ["O", 0.1271, 0.92, 0.7827], ["Hf", 0.323, 0.0402, 0.7527], ["O", 0.1711, 0.9228, 0.8445], ["Hf", 0.3302, 0.4979, 0.6905], ["O", 0.1599, 0.3324, 0.9629], ["O", 0.6767, 0.8327, 0.9634], ["N", 0.157, 0.8334, 0.6656], ["Hf", 0.7056, 0.1982, 0.8763]]}, "definitions": "The barrier for holes is the channel's valence edge less the insulator's, and that for electrons is the insulator's conduction edge less the channel's. By our own rule, the glass's valence edge passes over one filled level for every 20 anions, which in oxides usually puts it 0.2 to 0.7 eV under the highest, and with nitrogen can put it further. Its conduction edge passes over up to as many empty levels that are spread over fewer than ten atoms.", "run_times": ["r²SCAN and HSE06 on the channel's crystal (8 atoms): 8 s on 16 vCPUs (Intel Xeon).", "melt, quench and vibrations of the glass with PET-MAD, 6 runs (105 atoms): 1,985 to 2,296 s each on 4 vCPUs (AMD EPYC).", "r²SCAN relaxation of the glass in the DFT code, 6 runs (105 atoms): 165 to 854 s each on 16 vCPUs (AMD EPYC, Intel Xeon).", "levels of the glass in the DFT code, once with HSE06 and twice with dielectric-dependent PBE0, 6 runs (105 atoms): 443 to 799 s each on 16 vCPUs (AMD EPYC, Intel Xeon).", "melt and quench of the insulator on the channel with PET-MAD, 10 runs (279 atoms): 858 to 1,292 s each on 16 vCPUs (AMD EPYC, Intel Xeon).", "r²SCAN relaxation of the stack in the DFT code, 10 runs (375 atoms): 263 to 704 s each on 16 vCPUs (AMD EPYC, Intel Xeon)."]}